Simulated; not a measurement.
{"formula": "Na2ZrSe3", "space_group": "C2/m", "property": "pair of antisites", "of": {"defect": "Na and Zr on each other's sites", "charge": 0}, "method": {"name": "r²SCAN supercell, relaxed in a fixed cell", "program": "dft", "known_error": "It wasn't checked against measurement; in seven tests a larger cell changed it by up to 0.34 eV, and may change it by more where the two atoms aren't neighbours or leave their sites."}, "notes": ["Two nearby atoms of unlike elements, from among Na and Zr, were exchanged in a supercell of 60 atoms that repeats every 11.6 Å, and all atoms were relaxed in the fixed cell.", "Only the neutral defect was calculated, though in a crystal with a gap a charged one may cost less.", "An element's sites are numbered in the order in which the structure lists them.", "The remaining notes are on the crystal's structure and ground state.", "The gap in r²SCAN is typically 20 to 30% too narrow, by our tests."], "structure": {"cell": {"a": 6.955, "b": 12.064, "c": 7.246, "beta": 108.9}, "sites": [["Na", "2a", 0, 0, 0], ["Na", "2d", 0, 0.5, 0.5], ["Na", "4g", 0, 0.3421, 0], ["Zr", "4h", 0, 0.1685, 0.5], ["Se", "4i", 0.2157, 0, 0.7239], ["Se", "8j", 0.2441, 0.18, 0.2748]], "relaxed_in": "r²SCAN", "starting_structure": "a measured one from the Crystallography Open Database"}, "values": {"energy_to_exchange_two_nearby_atoms_eV": 0.85}, "ground_state": {"method": "r²SCAN", "program": "dft", "energy_above_hull_meV_per_atom": 0, "magnetic_order": "none"}, "notes_on_the_results": {"notes": ["The cheapest pair is Na2–Zr (4.00 Å), whose exchange takes 0.85 eV.", "The mean distance to the atoms that were nearest to each site goes from 2.94 to 2.72 Å with Zr on Na2's site and from 2.71 to 2.93 Å with Na on Zr's site.", "The crystal's gap in r²SCAN is 1.69 eV, and the swap leaves no level deep in it, and no free electrons or holes.", "A learned potential (PET-OMat) gave DFT its first guesses, and found no other low minimum by pushing the atoms around this pair, leaving aside any in which it goes back. Also relaxed: Na2–Zr (4.03 Å), 0.27 eV higher; Na3–Zr (4.13 Å), 0.93 eV higher; Na3–Zr (4.18 Å), 0.98 eV higher. A further pair was relaxed only with that potential, which puts Na1–Zr (4.15 Å) higher, though it can misrank them."]}, "run_times": {"this_property": ["The learned potential PET-OMat, relaxations of a supercell with an antisite pair (60 atoms, 5 defect positions): 30 s on 16 vCPUs (Intel Xeon).", "r²SCAN relaxation in a fixed cell, 5 runs (60 atoms, 6 k-points): from 2.8 min (6 steps) to 6.2 min (5 steps) on 16 vCPUs (AMD EPYC), summing to 21 min.", "r²SCAN single point, 9 runs (60 atoms): from 39 s (15 k-points) to 5.0 min (6 k-points, spin-polarised) on 16 vCPUs (AMD EPYC), summing to 26 min.", "r²SCAN single point, 2 runs (12 atoms): 15 s (30 k-points) and 25 s (75 k-points) on 4 vCPUs (AMD EPYC).", "Together these used 13 vCPU-hours.", "Its runs, timed or not, include those on the perfect crystal."]}}